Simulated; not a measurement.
{"formula": "BiZn2VO6", "space_group": "P-1", "property": "lattice thermal conductivity", "of": {"temperature_K": 600}, "method": {"name": "the phonons' Boltzmann equation with three-phonon, four-phonon and isotope scattering, and wave-like tunnelling between branches, on forces from r²SCAN", "program": "The DFT code, phono3py 4.13 and FourPhonon 1.3, with our own scripts for the force constants", "known_error": "In our tests near 300 K, some in PBEsol, crystals that were too anharmonic for this method or had imaginary modes came out at 0.3 to 4 times the measured value."}, "notes": ["The crystal is taken as perfectly ordered, and any mixing of its elements on one kind of site, as in a solid solution, would usually lower the conductivity, and greatly if their masses differ widely.", "An element's sites are numbered in the order in which the structure lists them.", "Wavevectors q are in the reciprocal axes of the conventional cell.", "The vibrations are calculated without spin–orbit coupling, which can shift them with such heavy atoms."], "caution": "Some of these results are doubtful; see the notes after them.", "structure": {"cell": {"a": 5.725, "b": 6.863, "c": 6.897, "alpha": 80.32, "beta": 79.11, "gamma": 80.56}, "sites": [["Bi", "2i", 0.2157, 0.2963, 0.2147], ["Zn", "2i", 0.2762, 0.9082, 0.5885], ["Zn", "2i", 0.2792, 0.3876, 0.6719], ["V", "2i", 0.2284, 0.8052, 0.1148], ["O", "2i", 0.009, 0.3131, 0.8941], ["O", "2i", 0.135, 0.6605, 0.6209], ["O", "2i", 0.1393, 0.9848, 0.279], ["O", "2i", 0.3373, 0.9058, 0.8823], ["O", "2i", 0.3581, 0.1904, 0.494], ["O", "2i", 0.4448, 0.6222, 0.1944]], "relaxed_in": "r²SCAN", "starting_structure": "a calculated one from the Materials Project"}, "values": {"conductivity_W_per_m_K": null}, "ground_state": {"method": "r²SCAN", "program": "dft", "energy_above_hull_meV_per_atom": 3, "magnetic_order": "none"}, "notes_on_the_results": {"notes": ["The conductivity isn't settled, since at 600 K the calculated widths of its phonons are on average 9.1% of their frequencies, and we trust this perturbation theory only up to 8%. The fitted force constants give no imaginary phonon.", "The solution itself came to 1.10 W/(m K), as a mean over directions. That and the figures below may be far off, and count as no values. In our tests, crystals that were too anharmonic mostly came out at 0.4 to 0.9 times their measured conductivities, but CuI at 4 times. The force constants were fitted to the forces in 142 randomly displaced supercells, with Born charges found by perturbation theory with r²SCAN.", "By direction, the solution came to 1.13 W/(m K) along a, 1.26 along b and 0.89 along c.", "The heat capacity is 2.96 MJ/(m³ K). In displacements as large as classical thermal motion's, the cubic forces are 22% of the harmonic ones. The strongest bonds set that figure, which says little of a loosely held atom. Over all the modes, most of which carry little heat, the phonons' widths are on average 9.1% of their frequencies. Four-phonon collisions make 33% of the scattering of those that carry the heat.", "Half of the heat is carried by phonons below 44 cm⁻¹, and nine tenths below 425, in a spectrum that reaches 910 and whose widest gap runs from 602 to 725. Half is carried by free paths of over 5.7 nm, in modes that hold 0.66% of the heat capacity. Half is carried by phonons that are faster than 2.1 km/s, and half by those that live longer than 2.6 ps. These medians follow whichever modes still carry the heat, so more scattering can raise them.", "By frequency, in steps of 100 cm⁻¹ from zero, the shares of the heat are 74, 9, 3, 2, 1, 2, 0, 2 and 5%. By branch, counted from the lowest at each wavevector, the first 6 carry 20, 30, 18, 2, 2 and 1%, and the other 54 together 28%.", "These are the 8 modes with the largest shares of the heat on this mesh of 343 wavevectors, each with its number of equivalent wavevectors, its frequency, speed and lifetime, and their joint share: branch 3 at q = (0, 1/7, 0), ×2, 37 cm⁻¹, 4.9 km/s, 8.0 ps, 5.1%; branch 2 at q = (0, 1/7, 0), ×2, 17 cm⁻¹, 2.5 km/s, 26 ps, 4.1%; branch 2 at q = (1/7, 0, 0), ×2, 22 cm⁻¹, 2.5 km/s, 13 ps, 2.8%; branch 1 at q = (0, 1/7, 0), ×2, 13 cm⁻¹, 1.9 km/s, 26 ps, 2.5%; branch 1 at q = (0, 0, 1/7), ×2, 13 cm⁻¹, 2.0 km/s, 16 ps, 1.7%; branch 3 at q = (1/7, 0, 0), ×2, 36 cm⁻¹, 3.9 km/s, 3.4 ps, 1.6%; branch 3 at q = (0, 1/7, −1/7), ×2, 46 cm⁻¹, 4.0 km/s, 4.2 ps, 1.4%; branch 3 at q = (1/7, 1/7, 0), ×2, 44 cm⁻¹, 4.0 km/s, 3.2 ps, 1.4%. The modes nearest Γ also stand for the longer waves that the mesh misses, so their shares, and those of the lowest frequencies, depend on the mesh. The four-phonon rates are sampled at random, so the lifetime and share of a mode that is scattered mostly that way can be far off.", "It would be 30% higher without four-phonon scattering, the same with one isotope of each element, and the same by relaxation times, which treat every collision as resisting the flow. Tunnelling between modes gives 46% of it, or 0.51 W/(m K), which is left out of the shares of the heat above. Our own correction for the longest sound waves, which phono3py's mesh samples poorly, gives 8% of the conductivity. In grains of 100 nm, whose walls scatter every phonon, it is 1.03 W/(m K), or 94% as much. Of the heat in those grains, tunnelling aside, half is carried below 48 cm⁻¹ and nine tenths below 553, and the lowest three branches carry 63%. With the bulk crystal's tunnelling, the conductivity within such a grain is 1.08 W/(m K) along a, 1.15 along b and 0.86 along c. Tunnelling isn't calculated again for the mean values without four-phonon scattering, with one isotope of each element and in grains, but is held at 0.51 W/(m K).", "By the fitted force constants, the lowest optical mode at Γ is 65 cm⁻¹, with 62% of its kinetic energy on Bi and 25% on Zn (20% on Zn2); and the lowest mode of the waves that double the cell, at q = (0, 1/2, 0), is 36 cm⁻¹, moving the atoms mostly along c, with 47% of its kinetic energy on Bi, 27% on Zn (16% on Zn1 and 11% on Zn2) and 16% on O. Under 40 cm⁻¹ the fit can be off by tens of cm⁻¹, and can hide a weak instability.", "At 600 K its phonons are strongly damped. Heat then also shifts their frequencies, which is left out, and can change the value by a third or more.", "A separate calculation of its harmonic spectrum, by frozen waves, found no imaginary mode at its own wavevectors.", "The remaining notes are on the crystal's structure and ground state.", "Without spin–orbit coupling, a wide gap in r²SCAN of an oxide of Bi is typically within about 10% of the measured edge of absorption."]}, "run_times": {"this_property": ["Drawing of randomly displaced supercells: 4 s on 4 vCPUs (Intel Xeon).", "r²SCAN single point, 132 runs: from 10 s (60 atoms, 6 k-points) to 40 s (100 atoms, 6 k-points) on 16 vCPUs (AMD EPYC), summing to 44 min.", "r²SCAN single point, 14 runs (60 atoms, 4 k-points): 21 to 26 s each on 4 vCPUs (AMD EPYC), summing to 5.6 min.", "r²SCAN DFPT permittivity and Born charges with their ground state (20 atoms, 36 k-points, further k-points of its own for the field's response): 16 s on 16 vCPUs (AMD EPYC).", "phono3py and FourPhonon, phonon Boltzmann transport with three-phonon scattering and randomly sampled four-phonon processes, after a fit of force constants to given forces (20 atoms, 343 three-phonon q-points): 19 min on 16 vCPUs (Intel Xeon).", "Together these used 17 vCPU-hours."]}}